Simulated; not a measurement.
{"series": "Ions by the loss of X from WF2X, in the gas", "what_changes": "the ligand X", "about": "These values are gathered from the members' own records, and the series may have further members that aren't given here. A pair of members is compared in the methods that have both. The methods disagree on it if two put it in opposite orders, each by more than any stated margin, and it's otherwise too close to tell if one is within that margin. Signs are counted likewise. A percentage is null where the mean size is within the margin. Agreement between methods doesn't show that they're right.", "quantities": [{"quantity": "the threshold at 0 K of dissociative attachment, with the electron on what is lost, in eV", "methods_and_checks": ["A threshold is the least energy that an electron has to bring for the parts at rest, with no barrier or resonance calculated, and a negative one means that the step gives out energy. Single points in PySCF, in a triple-zeta basis with diffuse functions (quadruple zeta for CCSD(T)), on ωB97X-D3(BJ) structures, with a shared spin–orbit shift and, unless the value is vertical, zero-point energy. A member may never have been made. Each ion has the lowest form that any start reached. Other isomers weren't searched for, and may lie lower. Thresholds of attachment aren't checked against measurements."], "members": [{"member": "e⁻ + WHF2 → WF2 + H⁻ (X = H)", "note": "The methods disagree on the spin of WF2: the singlet is lower in r²SCAN-D4, by up to 0.13 eV. The relaxed WF2 is taken as the triplet in every method. The methods disagree on the spin of WF2: the quintet is lower in r²SCAN-D4, by up to 0.09 eV. The relaxed WF2 is taken as the triplet in every method. Its own record has more doubts.", "ωB97M-V": 1.64, "PBE0-D3(BJ)": 2.14, "r²SCAN-D4": 2.25, "B2GP-PLYP-D3(BJ)": 1.93, "CCSD(T)": 1.79}, {"member": "e⁻ + WF3 → WF2 + F⁻ (X = F)", "note": "The methods disagree on the spin of WF2: the singlet is lower in r²SCAN-D4, by up to 0.13 eV. The relaxed WF2 is taken as the triplet in every method. The methods disagree on the spin of WF2: the quintet is lower in r²SCAN-D4, by up to 0.09 eV. The relaxed WF2 is taken as the triplet in every method. Its own record has more doubts.", "ωB97M-V": 1.77, "PBE0-D3(BJ)": 2.2, "r²SCAN-D4": 2.46, "B2GP-PLYP-D3(BJ)": 1.86, "CCSD(T)": 1.87}, {"member": "e⁻ + WF2Cl → WF2 + Cl⁻ (X = Cl)", "note": "The methods disagree on the spin of WF2: the singlet is lower in r²SCAN-D4, by up to 0.13 eV. The relaxed WF2 is taken as the triplet in every method. The methods disagree on the spin of WF2: the quintet is lower in r²SCAN-D4, by up to 0.09 eV. The relaxed WF2 is taken as the triplet in every method.", "ωB97M-V": 0.23, "PBE0-D3(BJ)": 0.7, "r²SCAN-D4": 0.88, "B2GP-PLYP-D3(BJ)": 0.42, "CCSD(T)": 0.36}, {"member": "e⁻ + WF2(NH2) → WF2 + NH2⁻ (X = NH2, amido)", "note": "The methods disagree on the spin of WF2(NH2): the quartet is lower in PBE0-D3(BJ) and r²SCAN-D4, by up to 0.15 eV. The relaxed WF2(NH2) is taken as the doublet in every method. The methods disagree on the spin of WF2: the singlet is lower in r²SCAN-D4, by up to 0.13 eV. The relaxed WF2 is taken as the triplet in every method. Its own record has more doubts.", "ωB97M-V": 3.06, "PBE0-D3(BJ)": 3.38, "r²SCAN-D4": 3.61, "B2GP-PLYP-D3(BJ)": 3.2, "CCSD(T)": 3.07}, {"member": "e⁻ + WF2(OH) → WF2 + OH⁻ (X = OH, hydroxo)", "note": "The methods disagree on the spin of WF2: the singlet is lower in r²SCAN-D4, by up to 0.13 eV. The relaxed WF2 is taken as the triplet in every method. The methods disagree on the spin of WF2: the quintet is lower in r²SCAN-D4, by up to 0.09 eV. The relaxed WF2 is taken as the triplet in every method. Its own record has more doubts.", "ωB97M-V": 2.46, "PBE0-D3(BJ)": 2.94, "r²SCAN-D4": 3.13, "B2GP-PLYP-D3(BJ)": 2.58, "CCSD(T)": 2.51}], "agreement": {"margin": 0.05, "all methods": {"on_each_member's_sign": {"agree": 5, "disagree": 0}, "on_each_pair's_order": {"agree": 9, "disagree": 1}}, "PBE0-D3(BJ) against ωB97M-V": {"on_each_member's_sign": {"agree": 5, "disagree": 0}, "on_each_pair's_order": {"agree": 10, "disagree": 0}, "mean_difference": 0.44, "mean_absolute_difference_as_percent_of_the_mean_size": 24.0, "mean_absolute_difference_in_changes_between_members_as_percent_of_their_mean_size": 6.3}, "r²SCAN-D4 against ωB97M-V": {"on_each_member's_sign": {"agree": 5, "disagree": 0}, "on_each_pair's_order": {"agree": 10, "disagree": 0}, "mean_difference": 0.634, "mean_absolute_difference_as_percent_of_the_mean_size": 34.6, "mean_absolute_difference_in_changes_between_members_as_percent_of_their_mean_size": 5.2}, "B2GP-PLYP-D3(BJ) against ωB97M-V": {"on_each_member's_sign": {"agree": 5, "disagree": 0}, "on_each_pair's_order": {"agree": 9, "disagree": 1}, "mean_difference": 0.166, "mean_absolute_difference_as_percent_of_the_mean_size": 9.1, "mean_absolute_difference_in_changes_between_members_as_percent_of_their_mean_size": 7.3}, "CCSD(T) against ωB97M-V": {"on_each_member's_sign": {"agree": 5, "disagree": 0}, "on_each_pair's_order": {"agree": 10, "disagree": 0}, "mean_difference": 0.088, "mean_absolute_difference_as_percent_of_the_mean_size": 4.8, "mean_absolute_difference_in_changes_between_members_as_percent_of_their_mean_size": 5.6}}}, {"quantity": "the threshold at 0 K of dissociative ionisation, in eV", "methods_and_checks": ["A threshold is the least energy that an electron has to bring for the parts at rest, with no barrier or resonance calculated, and a negative one means that the step gives out energy. Single points in PySCF, in a triple-zeta basis with diffuse functions (quadruple zeta for CCSD(T)), on ωB97X-D3(BJ) structures, with a shared spin–orbit shift and, unless the value is vertical, zero-point energy. A member may never have been made. Each ion has the lowest form that any start reached. Other isomers weren't searched for, and may lie lower. The check that follows covers only the members that are marked as within it. On 16 measured thresholds of dissociative ionisation (of halomethanes, three hydrides and three carbonyls), ωB97M-V is off by a mean of 0.25 eV (2.1%), which passes the limit of 3% that was set beforehand, as do its trends."], "members": [{"member": "e⁻ + WHF2 → WF2⁺ + H + 2 e⁻ (X = H)", "note": "The doublet of WHF2 lies too close to its quartet to be sure of its spin.", "ωB97M-V": 11.16, "PBE0-D3(BJ)": 11.08, "r²SCAN-D4": 11.06, "B2GP-PLYP-D3(BJ)": 11.0, "CCSD(T)": 11.05}, {"member": "e⁻ + WF3 → WF2⁺ + F + 2 e⁻ (X = F)", "note": "The doublet of WF3 lies too close to its quartet to be sure of its spin.", "ωB97M-V": 13.86, "PBE0-D3(BJ)": 13.78, "r²SCAN-D4": 13.87, "B2GP-PLYP-D3(BJ)": 13.79, "CCSD(T)": 13.75}, {"member": "e⁻ + WF2Cl → WF2⁺ + Cl + 2 e⁻ (X = Cl)", "ωB97M-V": 12.57, "PBE0-D3(BJ)": 12.58, "r²SCAN-D4": 12.57, "B2GP-PLYP-D3(BJ)": 12.5, "CCSD(T)": 12.43}, {"member": "e⁻ + WF2(NH2) → WF2⁺ + NH2 + 2 e⁻ (X = NH2, amido)", "note": "The methods disagree on the spin of WF2(NH2): the quartet is lower in PBE0-D3(BJ) and r²SCAN-D4, by up to 0.15 eV. The relaxed WF2(NH2) is taken as the doublet in every method.", "ωB97M-V": 12.48, "PBE0-D3(BJ)": 12.27, "r²SCAN-D4": 12.27, "B2GP-PLYP-D3(BJ)": 12.42, "CCSD(T)": 12.33}, {"member": "e⁻ + WF2(OH) → WF2⁺ + OH + 2 e⁻ (X = OH, hydroxo)", "note": "The doublet of WF2(OH) lies too close to its quartet to be sure of its spin.", "ωB97M-V": 12.92, "PBE0-D3(BJ)": 12.87, "r²SCAN-D4": 12.86, "B2GP-PLYP-D3(BJ)": 12.89, "CCSD(T)": 12.84}], "agreement": {"margin": 0.05, "all methods": {"on_each_member's_sign": {"agree": 5, "disagree": 0}, "on_each_pair's_order": {"agree": 10, "disagree": 0}}, "PBE0-D3(BJ) against ωB97M-V": {"on_each_member's_sign": {"agree": 5, "disagree": 0}, "on_each_pair's_order": {"agree": 10, "disagree": 0}, "mean_difference": -0.082, "mean_absolute_difference_as_percent_of_the_mean_size": 0.7, "mean_absolute_difference_in_changes_between_members_as_percent_of_their_mean_size": 8.0}, "r²SCAN-D4 against ωB97M-V": {"on_each_member's_sign": {"agree": 5, "disagree": 0}, "on_each_pair's_order": {"agree": 10, "disagree": 0}, "mean_difference": -0.072, "mean_absolute_difference_as_percent_of_the_mean_size": 0.6, "mean_absolute_difference_in_changes_between_members_as_percent_of_their_mean_size": 9.2}, "B2GP-PLYP-D3(BJ) against ωB97M-V": {"on_each_member's_sign": {"agree": 5, "disagree": 0}, "on_each_pair's_order": {"agree": 10, "disagree": 0}, "mean_difference": -0.078, "mean_absolute_difference_as_percent_of_the_mean_size": 0.6, "mean_absolute_difference_in_changes_between_members_as_percent_of_their_mean_size": 4.6}, "CCSD(T) against ωB97M-V": {"on_each_member's_sign": {"agree": 5, "disagree": 0}, "on_each_pair's_order": {"agree": 10, "disagree": 0}, "mean_difference": -0.118, "mean_absolute_difference_as_percent_of_the_mean_size": 0.9, "mean_absolute_difference_in_changes_between_members_as_percent_of_their_mean_size": 2.9}}}, {"quantity": "the threshold at 0 K of dissociative attachment, with the electron on what remains, in eV", "methods_and_checks": ["A threshold is the least energy that an electron has to bring for the parts at rest, with no barrier or resonance calculated, and a negative one means that the step gives out energy. Single points in PySCF, in a triple-zeta basis with diffuse functions (quadruple zeta for CCSD(T)), on ωB97X-D3(BJ) structures, with a shared spin–orbit shift and, unless the value is vertical, zero-point energy. A member may never have been made. Each ion has the lowest form that any start reached. Other isomers weren't searched for, and may lie lower. Thresholds of attachment aren't checked against measurements."], "members": [{"member": "e⁻ + WHF2 → WF2⁻ + H (X = H)", "note": "The methods disagree on the spin of WF2⁻: the doublet is lower in r²SCAN-D4, by up to 0.04 eV. The relaxed WF2⁻ is taken as the quartet in every method. The doublet of WHF2 lies too close to its quartet to be sure of its spin.", "ωB97M-V": 1.46, "PBE0-D3(BJ)": 1.66, "r²SCAN-D4": 1.86, "B2GP-PLYP-D3(BJ)": 1.47, "CCSD(T)": 1.44}, {"member": "e⁻ + WF3 → WF2⁻ + F (X = F)", "note": "The methods disagree on the spin of WF2⁻: the doublet is lower in r²SCAN-D4, by up to 0.04 eV. The relaxed WF2⁻ is taken as the quartet in every method. The doublet of WF3 lies too close to its quartet to be sure of its spin.", "ωB97M-V": 4.16, "PBE0-D3(BJ)": 4.36, "r²SCAN-D4": 4.67, "B2GP-PLYP-D3(BJ)": 4.26, "CCSD(T)": 4.14}, {"member": "e⁻ + WF2Cl → WF2⁻ + Cl (X = Cl)", "note": "The methods disagree on the spin of WF2⁻: the doublet is lower in r²SCAN-D4, by up to 0.04 eV. The relaxed WF2⁻ is taken as the quartet in every method.", "ωB97M-V": 2.87, "PBE0-D3(BJ)": 3.16, "r²SCAN-D4": 3.38, "B2GP-PLYP-D3(BJ)": 2.97, "CCSD(T)": 2.82}, {"member": "e⁻ + WF2(NH2) → WF2⁻ + NH2 (X = NH2, amido)", "note": "The methods disagree on the spin of WF2(NH2): the quartet is lower in PBE0-D3(BJ) and r²SCAN-D4, by up to 0.15 eV. The relaxed WF2(NH2) is taken as the doublet in every method. The methods disagree on the spin of WF2⁻: the doublet is lower in r²SCAN-D4, by up to 0.04 eV. The relaxed WF2⁻ is taken as the quartet in every method.", "ωB97M-V": 2.78, "PBE0-D3(BJ)": 2.85, "r²SCAN-D4": 3.07, "B2GP-PLYP-D3(BJ)": 2.89, "CCSD(T)": 2.72}, {"member": "e⁻ + WF2(OH) → WF2⁻ + OH (X = OH, hydroxo)", "note": "The methods disagree on the spin of WF2⁻: the doublet is lower in r²SCAN-D4, by up to 0.04 eV. The relaxed WF2⁻ is taken as the quartet in every method. The doublet of WF2(OH) lies too close to its quartet to be sure of its spin.", "ωB97M-V": 3.22, "PBE0-D3(BJ)": 3.45, "r²SCAN-D4": 3.66, "B2GP-PLYP-D3(BJ)": 3.36, "CCSD(T)": 3.22}], "agreement": {"margin": 0.05, "all methods": {"on_each_member's_sign": {"agree": 5, "disagree": 0}, "on_each_pair's_order": {"agree": 10, "disagree": 0}}, "PBE0-D3(BJ) against ωB97M-V": {"on_each_member's_sign": {"agree": 5, "disagree": 0}, "on_each_pair's_order": {"agree": 10, "disagree": 0}, "mean_difference": 0.198, "mean_absolute_difference_as_percent_of_the_mean_size": 6.8, "mean_absolute_difference_in_changes_between_members_as_percent_of_their_mean_size": 8.0}, "r²SCAN-D4 against ωB97M-V": {"on_each_member's_sign": {"agree": 5, "disagree": 0}, "on_each_pair's_order": {"agree": 10, "disagree": 0}, "mean_difference": 0.43, "mean_absolute_difference_as_percent_of_the_mean_size": 14.8, "mean_absolute_difference_in_changes_between_members_as_percent_of_their_mean_size": 9.4}, "B2GP-PLYP-D3(BJ) against ωB97M-V": {"on_each_member's_sign": {"agree": 5, "disagree": 0}, "on_each_pair's_order": {"agree": 10, "disagree": 0}, "mean_difference": 0.092, "mean_absolute_difference_as_percent_of_the_mean_size": 3.2, "mean_absolute_difference_in_changes_between_members_as_percent_of_their_mean_size": 4.6}, "CCSD(T) against ωB97M-V": {"on_each_member's_sign": {"agree": 5, "disagree": 0}, "on_each_pair's_order": {"agree": 10, "disagree": 0}, "mean_difference": -0.03, "mean_absolute_difference_as_percent_of_the_mean_size": 1.0, "mean_absolute_difference_in_changes_between_members_as_percent_of_their_mean_size": 2.6}}}]}